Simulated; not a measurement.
{"formula": "Ho4O4(BO3)Cl", "space_group": "P2_1/c", "property": "electric field gradients and quadrupole couplings", "method": {"name": "r²SCAN", "program": "our DFT code", "known_error": "In our tests on 74 crystals, 83 quadrupole couplings of various elements lay typically 10% from the measured ones, and within 25% four times in five, though small ones can be far off."}, "notes": ["The gradients are for atoms at rest. Vzz is the tensor's principal value of largest size. A coupling is the size of eQVzz/h, for the isotope's tabulated quadrupole moment Q (Stone, IAEA, INDC(NDS)-0833, 2021). A site's number counts its element's sites in the structure's order.", "Any hyperfine field from the 4f moments of Ho is left out.", "The remaining notes are on the crystal's structure and ground state.", "Ho is calculated as trivalent, with its 4f electrons held in the core, so their moment and levels are left out. Its PAW file is pslibrary's, regenerated with an added f projector that was set by agreement with VASP.", "The gap in r²SCAN is usually too narrow, but the 4f levels that are left out, above all Pr's and Tb's, can really lie inside a wide gap, and make the real one narrower still."], "caution": "Some of these results are doubtful; see the notes after them.", "values": {"sites": {"Ho1": {"Vzz_1e21_V_per_m2": null}, "Ho2": {"Vzz_1e21_V_per_m2": null}, "Ho3": {"Vzz_1e21_V_per_m2": null}, "Ho4": {"Vzz_1e21_V_per_m2": null}, "B": {"Vzz_1e21_V_per_m2": 2.8, "asymmetry": 0.06, "isotope": "11B", "quadrupole_coupling_size_MHz": 2.75, "highest_NQR_line_MHz": 1.38}, "O1": {"Vzz_1e21_V_per_m2": 1.02, "asymmetry": 0.74, "isotope": "17O", "quadrupole_coupling_size_MHz": 0.632, "highest_NQR_line_MHz": 0.175}, "O2": {"Vzz_1e21_V_per_m2": -0.82, "asymmetry": 0.61, "isotope": "17O", "quadrupole_coupling_size_MHz": 0.509, "highest_NQR_line_MHz": 0.143}, "O3": {"Vzz_1e21_V_per_m2": 1.26, "asymmetry": 0.69, "isotope": "17O", "quadrupole_coupling_size_MHz": 0.78, "highest_NQR_line_MHz": 0.217}, "O4": {"Vzz_1e21_V_per_m2": -1.15, "asymmetry": 0.76, "isotope": "17O", "quadrupole_coupling_size_MHz": 0.712, "highest_NQR_line_MHz": 0.196}, "O5": {"Vzz_1e21_V_per_m2": -5.7, "asymmetry": 0.94, "isotope": "17O", "quadrupole_coupling_size_MHz": 3.53, "highest_NQR_line_MHz": 0.942}, "O6": {"Vzz_1e21_V_per_m2": -5.65, "asymmetry": 0.56, "isotope": "17O", "quadrupole_coupling_size_MHz": 3.5, "highest_NQR_line_MHz": 0.996}, "O7": {"Vzz_1e21_V_per_m2": -6.81, "asymmetry": 0.6, "isotope": "17O", "quadrupole_coupling_size_MHz": 4.21, "highest_NQR_line_MHz": 1.19}, "Cl": {"Vzz_1e21_V_per_m2": 3.42, "asymmetry": 0.31, "Vzz_axis": "at 35° to its shortest bond (to Ho)", "isotope": "35Cl", "quadrupole_coupling_size_MHz": 6.76, "highest_NQR_line_MHz": 3.43}}}, "structure": {"cell": {"a": 8.517, "b": 7.958, "c": 12.129, "beta": 119.74}, "sites": [["Ho", "4e", 0.0701, 0.14, 0.4197], ["Ho", "4e", 0.0742, 0.6172, 0.4079], ["Ho", "4e", 0.2967, 0.124, 0.7785], ["Ho", "4e", 0.319, 0.6141, 0.7795], ["B", "4e", 0.369, 0.1317, 0.0864], ["O", "4e", 0.0395, 0.1222, 0.5971], ["O", "4e", 0.075, 0.6209, 0.5928], ["O", "4e", 0.1802, 0.1176, 0.2827], ["O", "4e", 0.1891, 0.6377, 0.2731], ["O", "4e", 0.273, 0.1096, 0.957], ["O", "4e", 0.384, 0.2086, 0.6329], ["O", "4e", 0.4385, 0.5015, 0.6671], ["Cl", "4e", 0.383, 0.6534, 0.0318]], "relaxed_in": "r²SCAN", "starting_structure": "a calculated one from the Materials Project"}, "ground_state": {"method": "r²SCAN", "program": "our DFT code", "energy_above_hull_meV_per_atom": 0, "magnetic_order_without_4f_moments": "none"}, "notes_on_the_results": {"notes": ["In 10²¹ V/m², Vzz comes out as +18.3 (asymmetry 0.59) at Ho1, +19.3 (asymmetry 0.55) at Ho2, +13.6 (asymmetry 0.96) at Ho3 and +18.7 (asymmetry 0.63) at Ho4. That isn't given as a value, since the 4f electrons are frozen as a round shell, which leaves out their own gradient.", "By Löwdin's projections, Cl's p orbital along the axis of Vzz holds 1.79 electrons, and the two across it 1.85 each on average. These counts move charge from anions to cations, so they compare only between sites with like neighbours, and to about 0.03 electron. In our tests an imbalance of under 0.2 electron followed the gradient poorly.", "Where the asymmetry is near 1, Vzz's sign and axis say little."]}, "run_times": {"this_property": ["Our DFT code, r²SCAN single point with electric field gradients (52 atoms, 60 k-points): 27 s on 16 vCPUs (AMD EPYC).", "Our DFT code, r²SCAN single point (52 atoms, 60 k-points): 49 s on 16 vCPUs (AMD EPYC).", "Together these used 20 vCPU-minutes."]}}